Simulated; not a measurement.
{"formula": "MnRu3", "space_group": "P6_3/mmc", "property": "magnetocrystalline anisotropy and orbital moments", "method": {"name": "r²SCAN with spin–orbit coupling, in the projected form, by second variation, summed by tetrahedra", "program": "dft", "known_error": "On 20 ferromagnetic metals in our tests, given their measured structures and orders, it had the measured easy direction for 16 and the anisotropy constant within a factor of two for 10, but another order can reverse its sign. r²SCAN has no unique form for spins that can tilt. On 60 random magnets with small cells, in the DFT code but with smearing, older PAW data and coarser k-meshes, the spin–orbit part in its multicollinear form, which we trust less, differed from the projected form's by a median of 21%, and had the other sign for 6. In the projected form, second variation came within 10% of self-consistent runs for 56 of the 58 of those that had both."}, "notes": ["The anisotropy is for 0 K, and includes the dipolar energy. We haven't tested the orbital moments against measurements.", "The remaining notes are on the crystal's structure and ground state.", "r²SCAN can give a metal moments that are too large, or that the real one lacks, and can choose the wrong order."], "caution": "The crystal's structure or ground state is in some doubt; see the notes after the results.", "structure": {"cell": {"a": 5.383, "c": 4.296}, "sites": [["Mn", "2c", "1/3", "2/3", 0.25], ["Ru", "6h", 0.8325, 0.665, 0.25]], "relaxed_in": "r²SCAN", "starting_structure": "a calculated one from the Materials Project"}, "values": {"anisotropy_constant_MJ_per_m3": -0.55, "anisotropy_energy_meV_per_magnetic_atom": -0.18, "easy_plane_at_right_angles_to": "c", "direction_is_clear_of_the_k_point_error": true, "field_that_turns_it_out_of_the_plane_T": 5.5, "spin_magnetisation_T": 0.25, "orbital_moments_μB": {"spins along c": {"Mn": 0.026, "Ru": 0.048}, "spins along a": {"Mn": 0.026, "Ru": 0.041}}}, "ground_state": {"method": "r²SCAN", "program": "dft", "energy_above_hull_meV_per_atom": 35, "magnetic_order": "ferrimagnetic"}, "notes_on_the_results": {"notes": ["Spin–orbit coupling is added to the collinear state by second variation. In r²SCAN the spin moments within atomic spheres are Mn 3.28, Ru −0.71 μB. The magnetic atoms are taken to be those of Mn.", "The spins lie in the plane at right angles to c. Along c they cost 0.184 meV per magnetic atom more, so K = −0.55 MJ/m³, to within about 0.03 from the k-points and how they are summed.", "In meV per magnetic atom, the energy along a less that along c is made of −0.186 from spin–orbit coupling in second variation with smearing, −0.003 from removing the smearing and +0.004 from the dipolar fields between the atoms (without a sample's shape). Half the change in each element's spin–orbit energy is Mn +0.084, Ru −0.247. That splits what two elements cause together equally between them, and would add up to the first part if second order were exact.", "Orbital moments are means over a site's atoms, projected on orthogonalised (Löwdin) atomic orbitals, in second variation, and positive where parallel to the atom's spin.", "As a magnet it has no easy axis, and so no magnetic hardness.", "The dipolar part is summed over the spin density of the run without spin–orbit coupling. It leaves out each atom's field on itself, taking an atom to be all the points that lie nearest to it.", "In its projected form, r²SCAN sees the spin density only along the direction that is being tested, so a tilt of the spins away from that direction has no exchange field.", "The finest k-mesh has 11,907 points. The directions' energies are summed on it by tetrahedra, which have no smearing but converge more slowly with the k-mesh. The density, the spin and orbital moments and the elements' shares have a Gaussian smearing of 0.1 eV. The PAW data and the cutoff, of 528 eV, are the defaults of the DFT code.", "The remaining notes are on the crystal's structure and ground state.", "The ground state leaves out spin–orbit coupling, which is strong on Ru, and can change or remove the moments, and with them the order and any gap."]}, "run_times": {"this_property": ["r²SCAN single point (8 atoms, 441 k-points, spin-polarised): 14 s on 4 vCPUs (Intel Xeon).", "NumPy and SciPy, dipolar sum over the spin density: 3 s on 4 vCPUs (Intel Xeon).", "r²SCAN single point with force-theorem magnetic anisotropy, continued from the converged state, 2 runs (8 atoms, 441 k-points, spin-polarised): 2.0 min (3,528-point k-mesh for the non-self-consistent bands) and 4.1 min (11,907-point k-mesh for the non-self-consistent bands) on 4 vCPUs (Intel Xeon).", "Together these used 26 vCPU-minutes."]}}